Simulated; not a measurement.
{"formula": "AuSe", "space_group": "C2/m", "property": "relaxed structure and ground state", "method": {"name": "PBEsol", "program": "VASP 6.6.1", "in_general": "The crystal is relaxed with density functional theory in VASP, a plane-wave PAW code, using PBEsol, a GGA functional, with spin. DFT starts from a learned potential's guess (PET-MAD or PET-OMat) where that lies near the starting structure, and from the starting structure too where the guess goes far. A few collinear magnetic orders are tried wherever a moment survives, and the relaxation keeps the starting symmetry unless such an order lowers it. All this is at 0 K, for perfectly ordered crystals, without zero-point energy, spin–orbit coupling, a Hubbard U or long-range dispersion forces. VASP gives the energies, forces and stresses, and our own optimiser moves the atoms and the cell, with the stress corrected for the finite cutoff.", "caveats": ["Another known form has the same space group, so a measurement may be of that."]}, "values": {"volume_Å3_per_atom": 22.22, "density_g_per_cm3": 10.31, "formation_energy_eV_per_atom": -0.053, "band_gap_eV": 0.0, "magnetic_order": "none"}, "structure": {"cell": {"a": 7.832, "b": 3.734, "c": 6.451, "beta": 109.58}, "sites": [["Au", "2a", 0, 0, 0], ["Au", "2d", 0, 0.5, 0.5], ["Se", "4i", 0.1694, 0, 0.7428]], "relaxed_in": "PBEsol", "starting_structure": "a measured one from the Crystallography Open Database", "before_relaxation": {"space_group": "C2/m", "cell": {"a": 8.355, "b": 3.663, "c": 6.262, "beta": 106.03}, "sites": [["Au", "2a", 0, 0, 0], ["Au", "2d", 0, 0.5, 0.5], ["Se", "4i", 0.162, 0, 0.732]]}}, "measured": ["Measured at an unlisted temperature: a = 8.355 Å, b = 3.663 Å, c = 6.262 Å and β = 106.03° (Rabenau and Schulz, Journal of the Less Common Metals, 1976; COD 1510294). The relaxed volume is 3.5% smaller. In the measured cell, the relaxed fractional coordinates put every atom within 0.08 Å of its measured place."], "notes_on_the_results": {"notes": ["Relaxed AuSe: space group C2/m, 4 atoms in the primitive cell, 22.22 Å³ per atom, 10.31 g/cm³", "Neighbours: Au1 has 6 Se (2 at 2.45 and 4 at 3.17 Å, the nearest two 180° apart). Au2 has 6 Se (4 at 2.51 and 2 at 3.45 Å) [AuSe₄ square, angles 84 to 96°]. Se has 6 Au (3 at 2.45 to 2.51 and 3 at 3.17 to 3.45 Å). The shortest Au–Au distance is 3.73 Å.", "The strongest bonds, judged by their lengths, form layers, but the longer bonds between those, of which the shortest is Au–Se at 3.17 Å, add up to enough for the network to count as three-dimensional. They wouldn't if all were about 0.1 Å longer, so calling it three-dimensional says little about how firmly the layers hold.", "Formation energy: −0.053 eV per atom, from fcc Au (space group Fm-3m) and trigonal Se (space group P3_121).", "Magnetism: no moments. No lower state came from starting with parallel spins.", "Band gap (PBEsol): none, so it is a metal. Its electrons could fill whole bands, but these overlap the next by at least 0.79 eV. The density of states at the Fermi level, averaged over about 0.1 eV, is 0.15 per eV per atom."]}, "run_times": {"this_calculation": ["VASP, PBEsol single point, 3 runs (4 atoms, light settings): from 14 s (50 k-points, spin-polarised) to 41 s (288 k-points, spin-polarised) on 16 vCPUs (Intel Xeon), summing to 70 s.", "The learned potential PET-OMat, finite-difference Hessian to precondition DFT's relaxation, 3 runs (4 atoms): 9 to 11 s each on 4 vCPUs (AMD EPYC), summing to 30 s.", "VASP, PBEsol relaxation, 3 runs (4 atoms): from 60 s (240 k-points, 4 steps) to 6.8 min (1,372 k-points, 4 steps) on 16 vCPUs, summing to 9.4 min.", "VASP, PBEsol single point with band energies (4 atoms, 576 k-points, bands at 343 k-points): 84 s on 16 vCPUs (AMD EPYC).", "Together these used 3.2 vCPU-hours."]}}